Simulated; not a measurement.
{"formula": "Li4AgCrCl8", "space_group": "Cmmm", "property": "refractive index and optical absorption", "method": {"name": "r²SCAN+U by independent particles, moved to HSE06's gap, without excitons, local fields, phonons or spin–orbit coupling", "program": "dft", "known_error": "We have no test on magnets, and in our tests on 54 other crystals with direct gaps over 1.2 eV, it missed the refractive index measured below the gap by 3% on average."}, "notes": ["In a magnet one shift for all transitions is crude, and those within an ion's own shell, which colour many such crystals, are missing.", "The onsets share the error of HSE06's gap. In our tests on 44 magnetic insulators of 3d metals, HSE06 missed the measured gap, mostly an edge of absorption, by 0.7 eV on average, and was usually too wide.", "Coordinates of k are in the reciprocal axes of the conventional cell.", "The remaining notes are on the crystal's structure and ground state.", "In our tests on five chlorides and bromides, the gap in r²SCAN with a U was up to 1.5 eV too narrow.", "r²SCAN+U can choose the wrong magnetic order, or give one to a crystal that really has none."], "caution": "The crystal's structure or ground state is in some doubt; see the notes after the results.", "structure": {"cell": {"a": 7.227, "b": 10.198, "c": 7.522}, "sites": [["Li", "8m", 0.25, 0.25, 0.2329], ["Ag", "2a", 0, 0, 0], ["Cr", "2d", 0, 0, 0.5], ["Cl", "4i", 0, 0.2655, 0], ["Cl", "4j", 0, 0.2317, 0.5], ["Cl", "8o", 0.2361, 0, 0.2823]], "relaxed_in": "r²SCAN+U (U = 1 eV on Cr)", "starting_structure": "a calculated one, made by putting other elements into a structure from the Materials Project or the Crystallography Open Database and relaxing it with the learned potential PET-OMat"}, "values": {"refractive_index_at_long_wavelengths": 1.81, "electronic_permittivity": 3.28, "refractive_index_at_589_nm": 1.85, "refractive_index_at_589_nm_by_polarisation": {"along a": 1.84, "along b": 1.85, "along c": 1.87}, "birefringence_at_long_wavelengths": 0.025, "birefringence_at_589_nm": 0.028, "abbe_number": 22, "onset_of_direct_absorption_at_1_per_μm_eV": 3.03, "onset_above_band_gap_eV": 0.08, "onset_of_direct_absorption_at_10_per_μm_eV": 3.21, "direct_absorption_at_589_nm_per_μm": 0, "efficiency_of_an_ideal_solar_cell_0.5_μm_thick_by_direct_absorption_percent": 3.2}, "ground_state": {"method": "r²SCAN+U", "program": "dft", "energy_above_hull_meV_per_atom": 15, "magnetic_order": "ferromagnetic", "kind_of_order_is_decided_in_this_method": false}, "notes_on_the_results": {"notes": ["Every transition is moved up by 1.24 eV, which makes the least direct gap 3.01 eV, as in HSE06. The band gap in HSE06 is 2.95 eV, and without a phonon or the flip of a spin nothing is absorbed between the two.", "The transition across r²SCAN+U's least direct gap, at the zone-boundary point k = (0.5, 0.5, 0.5), is weak: its Kane energy 2|p|²/m is 0.11 eV, as a mean over polarisations (0.00 along a, 0.34 along b and 0.00 along c). No transition at that point up to 3.0 eV higher has a mean Kane energy of 1 eV.", "Some polarisation reaches 1 per μm at 3.01 eV, and at 3.10 eV all of them do, a spread of 0.09 eV. By axis, it is first reached at 3.10 eV along a, 3.01 eV along b and 3.08 eV along c.", "Up to 10 eV, the mean ε₂, smoothed by 0.1 eV, has 5 peaks, of which the lowest in energy and the most prominent are 0.63 at 3.2 eV, 1.7 at 6.3 eV, 2.2 at 7.2 eV and 2.5 at 8.7 eV.", "Sunlight (AM1.5G) offers 2.2 mA/cm² above the band gap of 2.95 eV, of which a film 500 nm thick on a mirror, with no reflection at its front, absorbs 1.3 by direct transitions. With only the radiative loss of a perfect absorber with that gap, a film's efficiency would be 3.2%.", "The remaining notes are on the crystal's structure and ground state.", "The magnetic order is undecided, since the lowest states are too close to rank with confidence."]}, "run_times": {"this_property": ["HSE06 single point with band energies (14 atoms, 36 k-points, bands at 5 k-points, spin-polarised): 34 s on 16 vCPUs (Intel Xeon).", "r²SCAN+U single point with independent-particle optics (14 atoms, 144 k-points, 36-point k-mesh for the optics, 111 bands, k·p interpolation between the k-points, spin-polarised): 18 s on 16 vCPUs (AMD EPYC).", "r²SCAN+U single point with independent-particle optics (14 atoms, 144 k-points, 1 k-point for the optics, 28 empty bands, spin-polarised): 25 s on 16 vCPUs (Intel Xeon).", "Together these used 21 vCPU-minutes."]}}